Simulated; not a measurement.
{"formula": "CsAu2PS4", "space_group": "I222", "property": "refractive index and optical absorption", "method": {"name": "r²SCAN+rVV10 by independent particles, moved to HSE06's gap, without excitons, local fields, phonons or spin–orbit coupling", "program": "dft", "known_error": "In our tests on 54 crystals with direct gaps over 1.2 eV, it missed the refractive index measured below the gap by 3% on average, while Abbe numbers were about a quarter too high, and absorption near the edge was often only half the measured."}, "notes": ["Local fields, which are strong in a molecule or a molecular ion, would lower the index most along its bonds, and can halve the birefringence. If p, d or f levels of Au form a band edge, spin–orbit coupling mixes them, which can brighten a weak or forbidden transition, though not one that parity forbids, and can shrink the spread between polarisations.", "The onsets share the error of HSE06's gap. In our tests on 150 semiconductors to which it gave 1 to 4 eV, HSE06 missed the measured gap by 0.3 eV on average, and was up to about 1 eV too narrow in ionic ones.", "Coordinates of k are in the reciprocal axes of the conventional cell.", "The remaining notes are on the crystal's structure and ground state.", "The gap in r²SCAN+rVV10 is typically 20 to 30% too narrow, by our tests.", "With spin–orbit coupling a gap in r²SCAN+rVV10 is usually too narrow, so it needn't be nearer the real one than the gap without."], "caution": "Some of these results are doubtful; see the notes after them.", "structure": {"cell": {"a": 6.072, "b": 8.067, "c": 8.747}, "sites": [["Cs", "2a", 0, 0, 0], ["Au", "4j", 0, 0.5, 0.1675], ["P", "2c", 0, 0, 0.5], ["S", "8k", 0.1827, 0.1569, 0.3615]], "relaxed_in": "r²SCAN+rVV10", "starting_structure": "a calculated one from the Alexandria database"}, "values": {"refractive_index_at_long_wavelengths": 2.29, "electronic_permittivity": 5.27, "refractive_index_at_589_nm": 2.42, "refractive_index_at_589_nm_by_polarisation": {"along a": 2.53, "along b": 2.36, "along c": 2.35}, "birefringence_at_long_wavelengths": 0.17, "birefringence_at_589_nm": 0.182, "abbe_number": 13, "onset_of_direct_absorption_at_1_per_μm_eV": 3.09, "onset_above_band_gap_eV": 0.44, "onset_of_direct_absorption_at_10_per_μm_eV": 3.83, "direct_absorption_at_589_nm_per_μm": 0, "efficiency_of_an_ideal_solar_cell_0.5_μm_thick_by_direct_absorption_percent": 4.7}, "ground_state": {"method": "r²SCAN+rVV10", "program": "dft", "energy_above_hull_meV_per_atom": 41, "magnetic_order": "none"}, "notes_on_the_results": {"notes": ["Every transition is moved up by 0.67 eV, which makes the least direct gap 2.77 eV, as in HSE06. The band gap in HSE06 is 2.65 eV, and without phonons nothing is absorbed between the two.", "The transition across r²SCAN+rVV10's least direct gap, at a point near k = (0.17, 0, 1), is weak: its Kane energy 2|p|²/m is 0.35 eV, as a mean over polarisations (0.00 along a, 0.96 along b and 0.09 along c). The first transition at that point whose mean Kane energy is 1 eV or more lies 1.36 eV higher.", "Direct absorption that is under 1 per μm, but can still matter in a thick piece, begins at the least direct gap of 2.77 eV.", "Some polarisation reaches 1 per μm at 2.79 eV, and at 3.53 eV all of them do, a spread of 0.74 eV. By axis, it is first reached at 3.53 eV along a, 2.79 eV along b and 3.22 eV along c.", "Up to 10 eV, the mean ε₂, smoothed by 0.1 eV, has peaks of 8.0 at 5.5 eV and 5.7 at 8.9 eV.", "Sunlight (AM1.5G) offers 4.5 mA/cm² above the band gap of 2.65 eV, of which a film 500 nm thick on a mirror, with no reflection at its front, absorbs 2.2 by direct transitions. With only the radiative loss of a perfect absorber with that gap, a film's efficiency would be 4.7%.", "Spin–orbit coupling, which is left out, narrows the least direct gap by 0.15 eV, and may move the onsets by as much. The Abbe number would be lower, with the edge so near to blue light."]}, "run_times": {"this_property": ["HSE06 single point with band energies (8 atoms, 45 k-points, bands at 6 k-points): 20 s on 16 vCPUs (Intel Xeon).", "r²SCAN+rVV10 single point with independent-particle optics (8 atoms, 96 k-points, 48-point k-mesh for the optics, 77 bands, k·p interpolation between the k-points): 46 s on 4 vCPUs (Intel Xeon).", "r²SCAN+rVV10 single point with independent-particle optics (8 atoms, 96 k-points, 1 k-point for the optics, 15 empty bands): 40 s on 4 vCPUs (Intel Xeon).", "Together these used 11 vCPU-minutes."]}}